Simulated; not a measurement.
{"formula": "KCuO", "space_group": "I4/mmm", "property": "band gap", "method": {"name": "HSE06, without phonons or spin–orbit coupling, but for the values that name the coupling", "program": "dft", "known_error": "In our tests on 80 compounds of Cu or Ag, HSE06 missed the measured gap by 0.35 eV on average, and was usually too narrow."}, "notes": ["Coordinates of k are in the reciprocal axes of the conventional cell."], "structure": {"cell": {"a": 9.246, "c": 5.487}, "sites": [["K", "8i", 0.3105, 0, 0], ["Cu", "8h", 0.3609, 0.3609, 0], ["O", "8j", 0.2218, 0.5, 0]], "relaxed_in": "r²SCAN", "starting_structure": "a measured one from the Crystallography Open Database"}, "values": {"band_gap_eV": 2.9, "gap_type": "indirect, but nearly direct", "valence_top_at": "zone-boundary point k = (1, 0, 0)", "conduction_bottom_at": "Γ", "least_direct_gap_eV": 2.92, "least_direct_gap_at": "Γ", "band_gap_with_spin_orbit_eV": 2.9}, "ground_state": {"method": "r²SCAN", "program": "dft", "energy_above_hull_meV_per_atom": 0, "band_gap_eV": 1.6, "magnetic_order": "none"}, "notes_on_the_results": {"notes": ["Spin–orbit coupling doesn't change the gap in r²SCAN on this structure, and so is taken not to change HSE06's."]}, "run_times": {"this_property": ["HSE06 single point with band energies (12 atoms, 45 k-points, bands at 7 k-points): 27 s on 16 vCPUs (AMD EPYC).", "r²SCAN+SOC single point with band energies (12 atoms, 45 k-points, with a search for the band edges over many further k-points): 10 s on 16 vCPUs (AMD EPYC).", "Together these used 9.9 vCPU-minutes.", "Of these, the runs added for a study of the band edges with spin–orbit coupling (methods run: r²SCAN+SOC) used 2.7 vCPU-minutes.", "A calculation may also rest on runs that weren't added for it."]}}